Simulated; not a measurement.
{"material": "amorphous SiO₂/largely crystalline HfO₂ with an oxide layer of 75% Ta and 25% Dy", "family": "dipole layers between amorphous silica and largely crystalline hafnia", "design": {"dopant": "Dy", "codopant": "Ta", "share": 75}, "added_cations_1e14_per_cm2": {"Dy": 1.81, "Ta": 5.44}, "method": "Learned potentials made this structure. NEP89 quenched the two films, and PET-MAD relaxed them, and then, with every mass set to 25 u, melted the middle of the stack at 5000 K, held it at 3200 K for 4.5 ps, cooled it to 1400 K in 9 ps and then to 100 K, and relaxed it. r²SCAN in our DFT code at 500 eV (PAW, Γ point, dipole correction) then relaxed it for up to 12 steps, towards 0.12 eV/Å. Atoms tagged 0 stayed where the potentials put them, and those tagged 2 moved as one body. The undoped stacks' and crystalline oxides' values were calculated beforehand in our DFT code, with the same PAW files. A threshold shift is the vacuum step of a blank, which is the same stack with a layer of HfO₂, less this stack's. The learned potential is poor for open 4f shells, so it melted Y in place of Dy, and only the DFT relaxation tells the two apart. There Dy is trivalent, with its 4f electrons held in the core, so their levels are left out of the gap.", "check_against_measurements": "This method missed its check: for six elements, differences between mean shifts were 0.32 V off, where 0.25 was allowed and predicting no change gives 0.44. That supports a large change's direction, and not its size. The other quantities are unchecked. Measured with Dy alone, in other stacks: about −0.25 V from a 1 nm cap, of which an unknown share reached the interface (Van Elshocht et al., Journal of Vacuum Science and Technology B 27, 209, 2009).", "limits": "There is no silicon channel, gate metal or fixed charge, and the layer was put at the interface by hand. The potentials have no explicit long-range electrostatics. PET-MAD's energies favour large dipoles more than r²SCAN's do, so it probably exaggerates differences between layers. The slab's free faces can set its gap. The melt's height is fixed by an assumed volume for each oxide, which the added thickness mostly repeats.", "note": "This is one small glass. Its step scatters from glass to glass by 0.6 to 1.2 V, depending on the layer, so only the mean of many is a prediction. A state's shares are as our DFT code divides it among the atoms, and another division would give other shares.", "caution": "Some of these results are doubtful; see the notes after them.", "zero_of_the_shifts": "The blank only adds HfO₂ to HfO₂, which should shift nothing, yet its vacuum step lies 0.26 ± 0.05 V from that of the stack with no layer, for an unknown cause. So the zero of these shifts is unsure by about that much, and those from the blank were mostly more negative than the measured ones. This layer's mean shift is negative from the blank and positive from the stack with no layer, so the calculation doesn't show which way it moves a threshold.", "threshold_shift_of_all_cells_V": {"mean": -0.129, "standard_error": 0.079, "cells": 127, "mean_from_the_stack_with_no_layer": 0.136}, "r2SCAN": {"vacuum_step_hafnia_less_silica_eV": -1.692, "slab_gap_eV": 4.03, "highest_filled_state_shares": {"O": 0.95, "Si": 0.0, "Hf": 0.04, "Ta": 0.0, "Dy": 0.0}, "lowest_empty_state_shares": {"O": 0.33, "Si": 0.0, "Hf": 0.06, "Ta": 0.6, "Dy": 0.01}, "threshold_shift_V": 0.012, "largest_force_left_eV_per_angstrom": 0.086, "dopants": {"Dy": {"effective_coordination_number": 5.54, "oxygen_bond_angstrom": 2.272, "share_of_its_oxygens_on_Si": 0.09, "share_of_its_oxygens_on_Hf": 0.64}, "Ta": {"effective_coordination_number": 5.14, "oxygen_bond_angstrom": 1.947, "share_of_its_oxygens_on_Si": 0.3, "share_of_its_oxygens_on_Hf": 0.48}}, "Si_O_Si_bridges": 44, "oxygens_on_one_Si": 8, "O_O_bonds": 0}, "structure_from_the_learned_potentials": {"cell_angstrom": [10.5, 10.5, 30.0], "elements": "O O Si O O Si O Si Si O O O Si O O O O O O O O O O Si O O O O O Si Si O Si Si O O O O Si O O O O Si Si O Si Si Si O O Si Si O Si O O O Si O O O Si O Si O O Si O O O Si O O Hf O O O Hf O Hf O O O O O O Hf O O Hf O O O O O Hf O Hf O Hf O Hf O Hf Hf O Hf Hf Hf O Hf O O Hf O O Hf O Hf O Hf O O O O O O O O Hf Hf O Hf O O O O Hf O Hf O O O Ta O O O O O O O O O Ta O O Dy Ta O O O O Ta O O Ta O Ta Dy", "tags": "10111001000001111011110001100110010111100010001010000010110100100001101012122121121112211211112112221122221222212121212211221221111211122221121211111111111111111111111111", "positions_angstrom": [[6.388, 7.347, 11.334], [4.267, 9.809, 8.938], [4.237, 1.835, 11.39], [0.741, 4.936, 14.529], [9.528, 7.373, 13.621], [1.011, 0.326, 6.891], [6.202, 9.382, 7.018], [8.966, 8.928, 13.219], [4.406, 6.244, 7.36], [1.91, 1.123, 5.79], [3.037, 5.492, 7.751], [6.726, 3.792, 5.33], [10.164, 8.204, 6.778], [0.972, 6.27, 10.222], [7.107, 2.01, 14.364], [3.53, 1.425, 9.971], [9.725, 4.164, 10.518], [7.624, 4.59, 7.748], [2.293, 9.768, 10.762], [5.516, 5.877, 18.893], [5.803, 3.901, 13.258], [3.65, 0.766, 12.445], [8.337, 10.475, 8.009], [10.288, 6.881, 9.32], [7.386, 8.302, 9.057], [1.703, 3.9, 9.44], [8.302, 8.982, 11.729], [5.408, 3.419, 7.612], [9.9, 5.67, 8.314], [3.031, 9.775, 12.248], [5.21, 7.403, 12.489], [10.489, 1.35, 7.597], [3.357, 1.663, 6.316], [0.786, 4.66, 10.54], [8.288, 2.269, 6.677], [1.32, 4.466, 12.03], [4.431, 5.972, 12.374], [7.604, 6.31, 15.651], [7.736, 7.918, 10.617], [9.252, 4.658, 5.826], [2.946, 2.609, 7.597], [0.332, 9.541, 6.165], [2.031, 9.732, 13.5], [2.288, 4.052, 7.926], [7.985, 3.82, 6.358], [8.599, 2.178, 9.312], [8.345, 3.312, 10.456], [4.647, 9.438, 7.397], [2.898, 10.492, 9.439], [0.233, 6.815, 6.143], [1.908, 10.267, 8.115], [6.268, 4.406, 8.601], [8.918, 1.454, 7.915], [4.84, 5.424, 5.994], [6.713, 2.588, 12.862], [10.433, 8.205, 8.393], [10.037, 6.771, 16.51], [6.865, 3.99, 10.05], [7.622, 9.087, 7.672], [9.034, 6.976, 10.37], [4.16, 0.255, 6.544], [5.475, 5.844, 8.568], [1.576, 3.908, 13.515], [4.175, 7.852, 7.15], [10.364, 5.351, 6.782], [8.543, 8.26, 6.619], [1.026, 4.237, 6.925], [4.338, 4.416, 12.777], [3.159, 4.189, 13.901], [4.233, 2.712, 5.4], [8.078, 2.852, 11.996], [5.255, 3.833, 6.015], [5.324, 9.379, 19.03], [6.644, 0.743, 24.609], [2.083, 10.108, 17.077], [6.647, 4.243, 24.619], [1.393, 0.741, 24.61], [7.967, 5.753, 18.306], [2.688, 9.484, 24.241], [0.16, 0.834, 20.986], [6.835, 5.98, 20.482], [9.414, 2.491, 22.85], [5.638, 0.673, 21.045], [0.13, 4.219, 21.038], [1.271, 2.318, 13.537], [9.086, 7.743, 24.662], [6.692, 5.99, 22.658], [7.175, 2.222, 20.415], [5.386, 4.307, 20.9], [6.689, 9.493, 22.652], [1.313, 5.924, 20.547], [10.247, 9.264, 18.871], [2.752, 9.384, 19.142], [5.668, 9.952, 15.932], [6.693, 2.5, 22.656], [9.99, 10.155, 13.307], [9.53, 4.275, 18.99], [1.441, 5.987, 22.658], [2.691, 2.487, 24.243], [6.645, 7.744, 24.611], [6.691, 9.267, 20.528], [7.952, 7.71, 20.03], [7.94, 9.49, 24.236], [4.161, 9.486, 22.85], [0.027, 0.741, 23.136], [7.941, 2.489, 24.24], [2.66, 0.725, 20.863], [7.941, 5.99, 24.243], [2.69, 5.985, 24.245], [0.026, 7.74, 23.137], [3.834, 7.737, 24.668], [4.175, 0.669, 19.547], [3.839, 4.236, 24.67], [9.966, 1.779, 15.169], [5.275, 7.738, 23.14], [0.693, 7.801, 21.055], [4.163, 5.988, 22.857], [9.215, 7.627, 18.224], [1.393, 7.737, 24.613], [0.03, 4.24, 23.14], [10.364, 6.149, 19.175], [1.232, 9.698, 20.487], [9.085, 0.738, 24.661], [9.412, 9.491, 22.844], [0.977, 1.018, 18.318], [3.833, 0.732, 24.663], [1.443, 2.497, 22.656], [9.354, 3.775, 17.044], [9.03, 2.333, 19.427], [7.897, 4.245, 20.408], [4.128, 7.814, 18.317], [5.28, 4.24, 23.144], [7.891, 9.172, 14.401], [1.531, 2.536, 20.534], [5.918, 2.047, 18.922], [4.166, 2.49, 22.856], [1.439, 9.488, 22.654], [9.089, 4.238, 24.664], [5.275, 0.738, 23.138], [5.547, 7.606, 21.057], [9.38, 0.648, 18.424], [1.396, 4.24, 24.618], [1.009, 3.658, 18.803], [9.413, 5.99, 22.854], [8.55, 2.794, 15.613], [3.908, 4.25, 17.633], [8.069, 1.276, 16.994], [3.331, 2.615, 19.44], [7.958, 0.225, 19.888], [5.832, 1.716, 11.779], [4.142, 8.598, 12.191], [5.414, 7.12, 16.748], [0.491, 9.881, 15.91], [3.903, 3.417, 11.555], [6.604, 8.45, 15.569], [7.821, 8.548, 17.166], [3.046, 8.38, 16.844], [2.31, 2.755, 17.28], [9.636, 5.97, 14.893], [3.8, 0.912, 17.56], [8.708, 4.335, 14.481], [3.023, 6.344, 19.383], [2.664, 4.373, 20.909], [0.858, 0.536, 14.379], [5.763, 7.639, 13.99], [6.567, 3.753, 16.496], [4.013, 4.539, 19.506], [2.233, 1.152, 15.702], [6.577, 5.546, 17.014], [5.862, 1.48, 16.72]]}, "structure_after_r2SCAN": {"cell_angstrom": [10.5, 10.5, 30.0], "elements": "O O Si O O Si O Si Si O O O Si O O O O O O O O O O Si O O O O O Si Si O Si Si O O O O Si O O O O Si Si O Si Si Si O O Si Si O Si O O O Si O O O Si O Si O O Si O O O Si O O Hf O O O Hf O Hf O O O O O O Hf O O Hf O O O O O Hf O Hf O Hf O Hf O Hf Hf O Hf Hf Hf O Hf O O Hf O O Hf O Hf O Hf O O O O O O O O Hf Hf O Hf O O O O Hf O Hf O O O Ta O O O O O O O O O Ta O O Dy Ta O O O O Ta O O Ta O Ta Dy", "tags": "10111001000001111011110001100110010111100010001010000010110100100001101012122121121112211211112112221122221222212121212211221221111211122221121211111111111111111111111111", "positions_angstrom": [[6.342, 7.162, 11.176], [4.267, 9.809, 8.938], [4.168, 1.766, 11.301], [0.702, 4.679, 14.46], [9.573, 7.178, 13.365], [1.011, 0.326, 6.891], [6.202, 9.382, 7.018], [9.03, 8.752, 13.069], [4.406, 6.244, 7.36], [1.91, 1.123, 5.79], [3.037, 5.492, 7.751], [6.726, 3.792, 5.33], [10.164, 8.204, 6.778], [0.99, 6.287, 10.197], [6.956, 1.844, 14.129], [3.394, 1.397, 9.929], [9.736, 4.175, 10.54], [7.624, 4.59, 7.748], [2.283, 9.679, 10.742], [5.555, 5.75, 18.548], [5.781, 3.83, 13.097], [3.713, 0.653, 12.378], [8.337, 10.475, 8.009], [10.288, 6.881, 9.32], [7.386, 8.302, 9.057], [1.701, 3.894, 9.431], [8.184, 8.886, 11.69], [5.408, 3.419, 7.612], [9.9, 5.67, 8.314], [3.056, 9.669, 12.207], [5.204, 7.281, 12.346], [10.489, 1.35, 7.597], [3.357, 1.663, 6.316], [0.795, 4.678, 10.508], [8.288, 2.269, 6.677], [1.38, 4.53, 11.982], [4.353, 5.888, 12.319], [7.616, 6.169, 15.435], [7.695, 7.818, 10.566], [9.252, 4.658, 5.826], [2.946, 2.609, 7.597], [0.332, 9.541, 6.165], [2.076, 9.628, 13.472], [2.288, 4.052, 7.926], [7.985, 3.82, 6.358], [8.599, 2.178, 9.312], [8.36, 3.322, 10.425], [4.647, 9.438, 7.397], [2.867, 10.432, 9.43], [0.233, 6.815, 6.143], [1.908, 10.267, 8.115], [6.268, 4.406, 8.601], [8.918, 1.454, 7.915], [4.84, 5.424, 5.994], [6.646, 2.502, 12.658], [10.433, 8.205, 8.393], [10.052, 6.686, 16.212], [6.886, 4.021, 10.048], [7.622, 9.087, 7.672], [9.028, 6.926, 10.353], [4.16, 0.255, 6.544], [5.475, 5.844, 8.568], [1.592, 3.802, 13.388], [4.175, 7.852, 7.15], [10.364, 5.351, 6.782], [8.543, 8.26, 6.619], [1.026, 4.237, 6.925], [4.296, 4.332, 12.698], [3.163, 4.05, 13.869], [4.233, 2.712, 5.4], [8.062, 2.747, 11.907], [5.255, 3.833, 6.015], [5.382, 9.186, 18.6], [6.735, 0.507, 24.15], [2.115, 10.004, 16.772], [6.738, 4.006, 24.16], [1.484, 0.504, 24.15], [7.951, 5.539, 17.979], [2.78, 9.247, 23.781], [0.236, 0.595, 20.578], [6.948, 5.752, 20.061], [9.506, 2.254, 22.39], [5.774, 0.436, 20.588], [0.193, 3.958, 20.567], [1.335, 2.208, 13.219], [9.177, 7.506, 24.202], [6.784, 5.753, 22.198], [7.353, 1.908, 19.917], [5.439, 4.141, 20.475], [6.78, 9.256, 22.192], [1.368, 5.683, 20.094], [10.446, 9.055, 18.424], [2.86, 9.222, 18.753], [5.696, 9.789, 15.606], [6.784, 2.263, 22.196], [10.117, 9.92, 13.049], [9.58, 4.049, 18.554], [1.532, 5.75, 22.198], [2.782, 2.25, 23.784], [6.736, 7.508, 24.151], [6.785, 9.045, 20.058], [8.088, 7.476, 19.731], [8.032, 9.253, 23.776], [4.252, 9.249, 22.39], [0.118, 0.504, 22.676], [8.033, 2.252, 23.78], [2.774, 0.554, 20.444], [8.033, 5.753, 23.783], [2.781, 5.748, 23.785], [0.117, 7.503, 22.677], [3.926, 7.5, 24.208], [4.284, 0.492, 19.127], [3.93, 3.999, 24.21], [9.835, 1.73, 14.55], [5.366, 7.501, 22.68], [0.772, 7.575, 20.591], [4.255, 5.751, 22.397], [9.288, 7.454, 17.942], [1.484, 7.5, 24.153], [0.121, 4.004, 22.68], [10.376, 5.914, 18.786], [1.324, 9.495, 20.073], [9.177, 0.501, 24.201], [9.504, 9.254, 22.385], [1.148, 0.903, 18.1], [3.925, 0.495, 24.203], [1.535, 2.26, 22.197], [9.421, 3.724, 16.561], [9.188, 2.069, 18.865], [7.955, 3.94, 19.956], [4.108, 7.663, 17.916], [5.371, 4.003, 22.684], [8.081, 9.024, 14.337], [1.563, 2.276, 20.021], [6.023, 1.821, 18.492], [4.257, 2.253, 22.397], [1.53, 9.251, 22.194], [9.18, 4.002, 24.204], [5.366, 0.501, 22.678], [5.641, 7.392, 20.603], [9.53, 0.375, 17.804], [1.488, 4.003, 24.158], [1.116, 3.547, 18.315], [9.505, 5.753, 22.394], [8.495, 2.736, 15.226], [4.189, 4.114, 17.201], [8.132, 1.178, 16.538], [3.424, 2.452, 18.964], [8.084, -0.048, 19.335], [5.787, 1.691, 11.532], [4.161, 8.497, 12.099], [5.422, 6.995, 16.424], [0.254, 10.127, 15.87], [3.814, 3.337, 11.502], [6.684, 8.302, 15.37], [7.852, 8.453, 17.006], [2.977, 8.236, 16.467], [2.495, 2.69, 16.864], [9.605, 5.793, 14.657], [3.852, 0.731, 17.138], [8.583, 4.269, 14.072], [3.053, 6.138, 18.939], [2.718, 4.142, 20.47], [0.804, 0.52, 14.12], [5.896, 7.516, 13.776], [6.674, 3.575, 16.154], [4.088, 4.364, 19.129], [2.203, 1.069, 15.394], [6.507, 5.345, 16.725], [5.914, 1.321, 16.28]]}, "notes_on_the_results": {"known_limit": "Where our DFT code holds a lanthanide's 4f shell in the core, it uses pslibrary's PAW files with an added f projector. That projector was set by agreement with VASP, so a repeat in VASP isn't wholly independent. "}, "run_times": ["melt and quench of 2 cells with the learned potential PET-MAD, 64 runs (170 atoms): 2,599 to 6,915 s each on 4 vCPUs (AMD EPYC, Intel Xeon).", "r²SCAN relaxation in our DFT code, 128 runs (170 atoms): 125 to 1,267 s each on 16 vCPUs (AMD EPYC, Intel Xeon).", "HSE06 single point in our DFT code, 4 runs (170 atoms): 543 to 1,200 s each on 16 vCPUs (AMD EPYC, Intel Xeon)."]}